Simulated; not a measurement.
{"property": "adsorption energy", "adsorbate": "SiMe3Cl", "adsorbate_name": "chlorotrimethylsilane", "adsorbate_formula": "C3H9ClSi", "surface": "bare Cu(111)", "series": ["Adsorption of trimethylsilyl compounds, Me3SiX, on bare Cu(111), changing the group X", "Adsorption of the methylchlorosilanes on bare Cu(111), changing the number of Cl", "Adsorption of SiMe3Cl on the close-packed faces of bare metals, changing the metal", "Adsorption of SiMe3Cl on bare Cu, changing the face", "Adsorption of SiMe3Cl on the metals, nitrides and oxides that meet in selective deposition, changing the surface"], "definition": "The energy of the slab with one adsorbate, less those of the relaxed clean slab and the free adsorbate, so that a negative one means binding. It has no zero-point, thermal or spin–orbit term.", "method": "Plane-wave PAW DFT, with a dipole correction and Gaussian smearing of 0.2 eV, extrapolated to none. r²SCAN+rVV10 relaxed the slabs at a cutoff of 570 eV with a shifted 2×2 mesh, and their energies are single points with a shifted 4×4 mesh. rev-vdW-DF2 and vdW-DF2 each relaxed the lowest structure and its references again, with no search of its own (so a looser form may be lower in it) and with the slab scaled to its own lattice, at 510 eV (570 for vdW-DF2). The free adsorbate is in a box, at Γ with 0.01 eV of smearing, relaxed from a conformer that the learned potential OrbMol chose. The DFT code's cutoffs are the middle of a smooth edge, and its single points have its search for lower electronic states. The slab's runs have no spin.", "slab": "The slab was cut from the bulk crystal, with 4 atomic layers. The lowest 2 are held at the bulk's places. Its cell has 64 Cu, and one adsorbate on one side, which is 1.14 per nm².", "search": "The learned potential PET-MAD with D3 and another learned potential proposed poses from 240 starts and 56 further moves. DFT took a few steps in 10 trials, and went on to relax 4. The search was for the whole molecule, and didn't look for its reactions, whose products may lie much lower. Starts were put in contact, so a barrier may lie between the gas and a structure here.", "known_errors": "Against 16 measured energies of NH₃ and small organic molecules on Cu, Ag, Au and Pt, r²SCAN+rVV10 failed our check. It missed them by 0.22 eV on average (31% of their mean), always binding too strongly, and changes between like cases by 0.22 eV (42%). The other methods' errors in the energies were 11% in rev-vdW-DF2, 34% in vdW-DF2 and 55% in RPBE (4 cases). None of those adsorbates had Cl or Si. Against the RPA on its own structures, on Cu, Ru, Mo and TiN, r²SCAN+rVV10 bound molecules more strongly by 0.42 eV on average (44%, in 38 cases), and atoms and radicals by 0.45 eV (12%, in 17). rev-vdW-DF2 did so by 21% and 13%. In 70 random cases, two searches that were at least as thorough as this one differed by over 0.05 eV in five (by up to 1.2 eV, or about 50%), and in a sixth only one of them found a minimum with the molecule whole. So a lower structure is missed in a few per cent or more. In 25 cases, 1.3 to 2 times the area moved the energy by 0.02 eV on average (1%), and 0.19 at most. On ten metallic faces two more held layers moved CO's and O's energies by 0.06 eV on average (2%), and by 0.13 at most.", "adsorption_energy_eV": {"r²SCAN+rVV10": -0.57, "rev-vdW-DF2": -0.44, "vdW-DF2": -0.39}, "agreement": "The 3 functionals agree on the sign. They span 0.18 eV, or 32% of r²SCAN+rVV10's value.", "log10_of_the_desorption_rate_per_s": {"about": "Only an estimate, which takes the binding energy for the barrier. Its prefactor of 1e16 per second is assumed, and could be off by two or three powers of ten. Each 0.1 eV of error in the energy is about another, and r²SCAN+rVV10 mostly binds too strongly, so the true rate is probably higher, and may lie outside the range. A reaction may come first.", "150 °C": {"r²SCAN+rVV10": 9, "range_over_the_functionals": [9, 11]}, "300 °C": {"r²SCAN+rVV10": 11, "range_over_the_functionals": [11, 13]}}, "in_r²SCAN+rVV10": {"geometry": {"about": "A bond here is a distance within 0.4 Å of the sum of two covalent radii, or 0.3 Å with H.", "binding": "Its Cl is bonded to 1 Cu of the surface.", "bonds_to_the_surface": {"adsorbate Cl (which had bonds to 1 Si) to surface Cu": {"ang": [2.64], "bond_index_ICOBI": [0.07]}}, "height_of_its_lowest_Cl_over_the_outermost_Cu_ang": 2.69, "its_most_changed_bonds_free_and_adsorbed_ang": {"Si–Cl": [[2.081, 2.12]]}, "largest_move_in_the_slab_but_for_H_ang": {"Cu": 0.07}, "shortest_distance_to_its_periodic_images_ang": 5.19}, "parts_of_the_energy_eV": {"straining_the_slab": 0.02, "straining_the_adsorbate": 0.02, "between_its_periodic_images_without_the_slab": -0.01, "joining_the_two_in_those_shapes": -0.6}, "rVV10's_term_within_the_whole_eV": -0.4, "bader_charges_e": {"net_on_the_adsorbate's_atoms": -0.01, "at_its_closest_bonds_before_and_after": {"adsorbate Cl (which had bonds to 1 Si)": [-0.81, -0.78], "surface Cu": [-0.03, 0.08]}}, "dipole_of_the_free_adsorbate_debye": 2.26, "work_function_clean_and_covered_eV": [4.93, 3.77], "d_band_centre_of_the_clean_site_from_the_fermi_level_eV": {"Cu": -2.6}, "other_relaxed_structures": [{"binding": "No atom of it is within bonding distance of the surface, and it has no ordinary hydrogen bond.", "energy_from_the_same_zero_eV": -0.43}], "structure": {"about": "In Å, from the slab's nearest atom, with z along the outward normal.", "cell_ang": [[10.07, 0.0, 0.0], [-5.035, 8.721, 0.0], [0.0, 0.0, 27.0]], "adsorbate": ["Si -1.28 -0.75 3.92", "C -2.83 0.17 3.53", "H -2.82 0.54 2.49", "H -3.72 -0.46 3.65", "H -2.94 1.04 4.18", "C 0.25 0.22 3.53", "H 0.23 0.58 2.49", "H 0.33 1.10 4.17", "H 1.16 -0.38 3.66", "C -1.27 -1.40 5.67", "H -0.38 -2.00 5.86", "H -1.27 -0.56 6.38", "H -2.14 -2.01 5.86", "Cl -1.25 -2.49 2.71"], "nearest_atoms_of_the_slab": ["Cu 0.00 0.00 0.00", "Cu -2.53 0.00 0.00", "Cu -1.26 -2.19 0.09", "Cu 1.25 2.17 0.02", "Cu -3.78 2.17 0.02", "Cu -1.26 2.17 0.02", "Cu -5.04 -0.01 0.01", "Cu 2.52 -0.01 0.02", "Cu 0.00 -4.39 0.01", "Cu -2.53 -4.38 0.01", "Cu 1.27 -2.19 0.01", "Cu -3.80 -2.19 0.01"]}}, "as_the_other_functionals_relaxed_it": {"rev-vdW-DF2": {"lattice_longer_by_percent": 1.3, "binding": "Its Cl is near enough to the surface's Cu for a long or partial bond.", "distance_from_its_Cl_to_Cu_ang": 2.76}, "vdW-DF2": {"lattice_longer_by_percent": 5.4, "binding": "No atom of it is within bonding distance of the surface, and it has no ordinary hydrogen bond.", "distance_from_its_Cl_to_Cu_ang": 3.3}}, "orbital_levels_from_the_vacuum_eV": {"about": "An empty level within 1.2 eV of the vacuum is left out.", "r²SCAN+rVV10": {"free_adsorbate": {"highest_filled": -7.3}}}, "runs_below": "They are those on the slab with its adsorbate, and any that ran out of memory. The references' had like inputs, and are left out with their warnings. The first steps were stopped after six on purpose, which the DFT code can call a failure.", "run_times": ["relaxations with a learned potential, and not DFT, 2 runs (78 atoms): 1 to 22 s each on one shared H100.", "anneals by molecular dynamics, and relaxations with a learned potential, and not DFT (78 atoms): 34 s on one shared H100.", "search for poses with the learned potential PET-MAD-S 1.6.0 and D3 (78 atoms): 639 s on 16 vCPUs (Intel Xeon).", "r²SCAN+rVV10 first steps from several poses in the DFT code, 3 runs (78 atoms): 425 to 602 s each on 8 vCPUs (AMD EPYC).", "r²SCAN+rVV10 relaxation, 4 runs (78 atoms): 56 to 71 s each on 8 vCPUs (AMD EPYC).", "r²SCAN+rVV10 single point, 4 runs (78 atoms): 173 to 405 s each on 16 vCPUs (AMD EPYC).", "rev-vdW-DF2 relaxation (78 atoms): 338 s on 8 vCPUs (AMD EPYC).", "rev-vdW-DF2 single point (78 atoms): 54 s on 16 vCPUs (AMD EPYC).", "vdW-DF2 relaxation (78 atoms): 525 s on 8 vCPUs (AMD EPYC).", "vdW-DF2 single point (78 atoms): 66 s on 16 vCPUs (AMD EPYC)."]}